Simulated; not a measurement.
{"formula": "ScNbCo2Bi2", "space_group": "Pmn2_1", "property": "Bader charges", "method": {"name": "r²SCAN, with Bader's analysis of the density", "program": "our DFT code", "known_error": "In our tests on over 100 crystals, our DFT code's and VASP's mean charges of an element differed by 0.01 e in the median, and by about 0.3 e at most, in perchlorates, where our DFT code's match a calculation with all the electrons."}, "notes": ["Sites are numbered by element in the order of the structure's list, and are given only where an element's atoms differ by 0.05 e or more.", "A Bader charge is not an oxidation state: in a salt it's usually smaller, and in an alloy it also counts how the atoms share the space.", "Our own script averages the atoms' charges, and gives any maximum of the density on a bond between two like atoms of a non-metal or metalloid to those atoms.", "The values leave out spin–orbit coupling.", "The remaining notes are on the crystal's structure and ground state.", "r²SCAN puts the magnetic metals Cr, Fe and Co too low in energy beside many of their compounds, so one that has been made can seem unstable, most of all where that element is among its competing phases."], "caution": "The crystal's structure or ground state is in some doubt; see the notes after the results.", "structure": {"cell": {"a": 4.323, "b": 8.624, "c": 6.109}, "sites": [["Sc", "2a", 0, 0.1251, 0], ["Nb", "2a", 0, 0.6251, 0.0271], ["Co", "2a", 0, 0.3864, 0.2817], ["Co", "2a", 0, 0.8574, 0.2451], ["Bi", "2a", 0, 0.1213, 0.5], ["Bi", "2a", 0, 0.6283, 0.5297]], "relaxed_in": "r²SCAN", "starting_structure": "a calculated one from the Open Quantum Materials Database"}, "values": {"mean_charges_e": {"Sc": 1.48, "Nb": 1.1, "Co": -0.81, "Bi": -0.48}, "charges_of_unlike_sites_e": {"Co1": -0.75, "Co2": -0.87, "Bi1": -0.56, "Bi2": -0.41}, "mean_basin_volumes_Å3": {"Sc": 11.6, "Nb": 16.1, "Co": 16.0, "Bi": 27.1}}, "ground_state": {"method": "r²SCAN", "program": "our DFT code", "energy_above_hull_meV_per_atom": 57, "magnetic_order": "none"}, "notes_on_the_results": {"notes": ["The remaining notes are on the crystal's structure and ground state.", "Spin–orbit coupling narrows the gap in r²SCAN little, if at all. In our tests on such compounds of Pb, Bi or Po, that gap was typically 20 to 30% narrower than HSE06's, which may itself be too wide."]}, "run_times": {"this_property": ["Our DFT code, r²SCAN single point with Bader charges (12 atoms, 180 k-points): 78 s on 4 vCPUs (AMD EPYC)."]}}